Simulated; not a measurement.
{"formula": "Cu2Au3Zn", "space_group": "Cmmm", "property": "optical response and colour of a metal", "method": {"name": "r²SCAN", "program": "dft", "known_error": "In our tests on 21 metals, its reflectance near 633 nm missed the measured one by 4 percentage points in the median, but by 19 to 28 in copper, TiN and AuAl₂, and in an earlier test by 38 in VN."}, "notes": ["The spectrum is that of independent particles, without local fields or spin–orbit coupling. The free electrons' damping isn't calculated, but taken as 0.1 eV. The transitions between bands are smeared by 0.1 eV, and their lifetimes, which would smooth peaks and dips, are left out.", "A reflectance is a flat surface's at normal incidence, and the colour is that of its mirror reflection in daylight. They and ε are means over polarisations. The film is free-standing and has that mean ε, and the sunlight is AM1.5G. The sphere is far smaller than the wavelength, and a value for a range is a mean over photon energy. The dip is the lowest clear local minimum from 390 to 750 nm, and its place is only rough.", "r²SCAN puts the filled d bands of Cu and Au too high, so any transitions from them begin too low, in a true metal by some tenths of an eV.", "The lowest plasmon is taken as the first energy at which ε₁ rises through zero with an ε₂ under 2, or under 5 if that zero is sharp."], "structure": {"cell": {"a": 4.256, "b": 12.784, "c": 6.55}, "sites": [["Cu", "2a", 0, 0, 0], ["Cu", "2d", 0, 0, 0.5], ["Cu", "4i", 0, 0.3321, 0], ["Au", "4l", 0, 0.5, 0.2432], ["Au", "8n", 0, 0.1666, 0.2485], ["Zn", "4j", 0, 0.3375, 0.5]], "relaxed_in": "r²SCAN", "starting_structure": "a calculated one from the Alexandria database"}, "values": {"unscreened_plasma_energy_of_free_electrons_eV": 8.53, "polarisation_of_plasmon_and_onset": "none, as they are those of the mean ε", "lowest_plasmon_eV": null, "interband_onset_eV": null, "reflectance_percent": {"450 nm": 49, "550 nm": 72, "633 nm": 89, "650 nm": 91}, "permittivity_at_633_nm": {"ε1": -14, "ε2": 3.5}, "dip_in_reflectance": {"wavelength_nm": 410, "reflectance_percent": 43}, "interband_ε2": {"0.5 eV": 39, "0.75 eV": 16, "1 eV": 6.6, "1.25 eV": 3.2, "1.5 eV": 1.9, "2 eV": 2.7, "3 eV": 7.1, "5 eV": 4.6}, "plasmonic_quality_−ε1/ε2_at_633_nm": 4.0, "colour_CIELAB": {"L*": 89, "a*": 4, "b*": 21, "C*": 21}, "sunlight_absorbed_by_an_opaque_piece_percent": 17, "daylight_through_a_10_nm_film_percent": 51, "width_of_hyperbolic_range_eV": 0.0, "absorption_of_a_small_sphere_in_water_um2_per_um3": {"400 to 700 nm": 31, "700 to 1350 nm": 0.66}, "mean_interband_ε2_from_800_to_2500_nm": 10}, "ground_state": {"method": "r²SCAN", "program": "dft", "energy_above_hull_meV_per_atom": 4, "magnetic_order": "none"}, "notes_on_the_results": {"notes": ["The free electrons' plasma energy is 8.53 eV (8.6 along a, 8.5 along b and 8.5 along c). The mean ε₁ first rises through zero at 7.49 eV, but with an ε₂ of 3.4 that is too damped to count as a plasmon. With such a loss a zero counts only if its width is under a fifth of its energy, and this one's width is more than that energy. The mean ε has no plasmon up to 22 eV.", "Up to 8 eV, the mean ε₂ of the transitions between bands has a local peak of 8.2 at 3.2 eV. It is already over 1 at 0.3 eV, the lowest energy that is looked at, so no onset is given.", "Between 0.5 and 5 eV, a small sphere of it in water absorbs with its most prominent peak at 2.71 eV, where its cross-section for each volume is 47 μm² per μm³ and ε is −3.8 + 5.8i for the polarisation that absorbs most. By 5 eV that cross-section has risen further, to 79. The sphere's plasmon needs ε₁ near −3.5 and a small ε₂.", "From 5.61 eV to 6.30 eV, ε₁ is negative for one polarisation and positive for another, and that is the widest of several such stretches. But to count as hyperbolic it has to be larger in size than ε₂ in both, and no such range is 0.05 eV wide. Within that stretch it comes nearest at 5.84 eV, where ε is 0.07 + 4.6i along a, 0.11 + 4.6i along b and −0.31 + 4.7i along c."]}, "run_times": {"this_property": ["r²SCAN single point with independent-particle optics (12 atoms, 320 k-points, 80-point k-mesh for the optics, 165 bands, k·p interpolation between the k-points): 2.8 min on 4 vCPUs (AMD EPYC)."]}}